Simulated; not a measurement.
{"step": "RuCl2(CO)3* + Si(CH3)3* → RuCl(CO)3* + SiCl(CH3)3*", "face": "Ru(0001)", "about": "Part of a network of reactions for the thermal atomic layer deposition of Ru on itself. The slab was cut from the crystal at rev-vdW-DF2's lattice (a = 2.711, c = 4.276 Å), and is 6.4 Å thick, with its lowest 50% of atoms held. In rev-vdW-DF2's tests of this slab with Cl, CO and an adatom, a finer k-mesh than the energies' moved an energy of adsorption by up to 0.01 eV (0.5%), a wider cell (where the site was the same) by 0.01 eV (0.6%), and more held layers by 0.07 eV (3.3%), where the percentages are of those energies' mean size.", "method": "Plane-wave PAW DFT in our DFT code. rev-vdW-DF2 made the structures and vibrations, from starts that learned potentials proposed, and r²SCAN+rVV10, optB88-vdW and RPBE are single points on those structures. optB88-vdW is close kin to rev-vdW-DF2, so their agreement shows little, and RPBE has no dispersion, so it binds large fragments too weakly. A star marks what is adsorbed. Each fragment is alone in its cell on a clean face, where a film that grows is crowded and rough. Energies are electronic, with no zero-point energy unless they say so. The slab is Ru100, with its lowest 50 atoms held, in a cell of 1.59 nm² by 25 Å, with a dipole correction. Its k-mesh is 2×2 shifted for structures and 3×3 shifted for energies, which are extrapolated from a Gaussian smearing of 0.2 eV. Each energy had a search for lower electronic states. rev-vdW-DF2's also tested for a magnet, and the other methods have spin only where it found one. Wavenumbers are with the slab held still, so by the reduced mass the stretch of a bond to one of its atoms is too low, by up to about half where that atom is much the lighter. Reactants and products are each at their lowest found, and apart, from runs that aren't among those timed here. For a metal complex that any cycle doses, a whole silane, H2, O2, O3 and N2O, that is only among the forms in which it lands from the gas. Atoms count as bonded within 1.22 times the sum of their covalent radii plus 0.1 Å, and hollows of different stacking aren't told apart.", "search": "The learned potential PET-MAD began 18 scans and 40 guesses with the bonds half made, and refined the lowest. Another learned potential climbed from 32 copies of the lowest tops. DFT tried 4 of the lowest paths, and a lower one may exist. Moves between sites and conformers are taken to be faster than the step. One calculator jumped between all these structures, which is the likely cause of any warning on its trajectory's energy.", "known_errors": ["Against 15 barriers of small molecules on Ru, Rh, Ir and NiAl, derived from measurements (three are those of functionals that match molecular beams, one of them RPBE), the mean absolute error was 0.41 eV (46% of the mean size) in rev-vdW-DF2, 0.50 (55%) in r²SCAN+rVV10, 0.35 (39%) in optB88-vdW and 0.16 (18%) in RPBE. On average rev-vdW-DF2 put the 7 from the gas 0.56 eV (77%) too low, the 5 splittings on the surface 0.29 eV (31%) too low and the 3 recombinations 0.28 eV (22%) too high. In rev-vdW-DF2, 29 differences between them of over 0.2 eV (0.87 on average) were 58% off, and 86% had the right sign. So rev-vdW-DF2 missed our pass mark (0.2 eV and 25%, with differences under 50% off and 85% right in sign). RPBE met it. Trends between faces are barely tested. No measured case had a halogen, a precursor or a large ligand, or was on Mo or a silicide.", "In all 26 whole reactions that were checked against tabulated enthalpies (of metal halides, carbonyls and RuO₄), all four methods put the way from the gaseous precursor to the film too far uphill, by a mean 1.6 to 1.9 eV a molecule (47% to 57% of the mean size). Their spread doesn't show this error, and how it's shared among the steps is unknown.", "A random 162 steps were searched again on PET-MAD alone, about three times as hard and from another seed. In rev-vdW-DF2 its top was over 0.1 eV lower (about 14% of a typical barrier) in 24, and that much higher in 11. Only 10 of the lower ones were converged saddles that lead to the products, and those were at most 0.5 eV lower.", "As a test of the program alone, VASP made r²SCAN+rVV10 single points on the same structures for 1099 steps of smaller fragments without spin. Its barriers differed from our DFT code's by a mean 0.004 eV (0.6% of their mean size), and by at most 0.03."], "outcome": "The top is a saddle that was converged on DFT's forces, with a negative curvature along its mode. DFT relaxations from its two sides gave the structures before and after it. Those could stop at 0.05 eV/Å, so either may be a shelf and no true minimum. The Ru–Cl distance is already 3.01 Å in the minimum before this saddle, which is past what counts as a bond. ", "top_above_the_reactants_eV": {"rev-vdW-DF2": 1.45, "r²SCAN+rVV10": 1.57, "optB88-vdW": 1.4, "RPBE": 1.55, "range": "0.17 eV, 11% of their mean size (0.17 eV without RPBE)"}, "reaction_energy_eV": {"rev-vdW-DF2": 0.34, "r²SCAN+rVV10": 0.44, "optB88-vdW": 0.19, "RPBE": -0.11, "range": "0.55 eV, 204% of their mean size (0.25 eV without RPBE)", "signs": "differ, but only by RPBE's"}, "rates": {"about": "By transition-state theory, at kT/h over the highest in free energy of the top and the two sides, with no tunnelling, diffusion or count of equivalent paths. Where two fragments meet, a constant is per site, and is to be multiplied by both coverages. The adsorbate's atoms vibrate harmonically on a rigid slab, with imaginary modes and those under 50 cm⁻¹ raised to that, which understates the entropy of what is loosely bound.", "°C": [200, 300, 400], "forward": {"rev-vdW-DF2_zero_point_change_to_the_top_eV": 0.02, "rev-vdW-DF2_prefactor_over_the_top_at_300_°C_per_s": "1.6e+12", "log10_rate_constant_per_s": {"rev-vdW-DF2": [-3.5, -0.8, 1.1], "r²SCAN+rVV10": [-4.7, -1.8, 0.3], "optB88-vdW": [-2.9, -0.3, 1.6], "RPBE": [-4.6, -1.6, 0.4], "range": [1.8, 1.5, 1.3], "range_without_RPBE": [1.8, 1.5, 1.3]}}, "backward": {"rev-vdW-DF2_zero_point_change_to_the_top_eV": -0.02, "rev-vdW-DF2_prefactor_over_the_top_at_300_°C_per_s": "1.4e+12", "log10_rate_constant_per_s": {"rev-vdW-DF2": [0.5, 2.5, 3.9], "r²SCAN+rVV10": [0.4, 2.4, 3.9], "optB88-vdW": [-0.5, 1.7, 3.3], "RPBE": [-5.3, -2.3, -0.1], "range": [5.8, 4.8, 4.0], "range_without_RPBE": [1.0, 0.8, 0.6]}}}, "in_rev-vdW-DF2": {"apart": {"RuCl2(CO)3*": "Ru to 3 Ru; C to 1 Ru (×2); Cl to 2 Ru (×2)", "Si(CH3)3*": "C to 1 Ru (×2); Si to 3 Ru", "RuCl(CO)3*": "Ru to 3 Ru; C to 1 Ru (×2); C to 3 Ru; Cl to 1 Ru", "SiCl(CH3)3*": "Cl to 1 Ru"}, "along_the_path": {"before": {"eV_against_the_top_on_the_structures_mesh": -1.14, "parting_Ru1–Cl8_Å": 3.01, "forming_Cl8–Si14_Å": 3.38, "bonded": "Ru to 3 Ru; C to 2 Ru (×2); O to 1 Ru (×2); Cl to 3 Ru; Cl to 1 Ru; C to 1 Ru (×2); Si to 3 Ru"}, "top": {"eV_against_the_top_on_the_structures_mesh": 0.0, "parting_Ru1–Cl8_Å": 3.51, "forming_Cl8–Si14_Å": 2.52, "bonded": "Ru to 3 Ru; C to 2 Ru (×2); O to 1 Ru (×2); Cl to 2 Ru; Cl to 1 Ru"}, "after": {"eV_against_the_top_on_the_structures_mesh": -0.73, "parting_Ru1–Cl8_Å": 3.86, "forming_Cl8–Si14_Å": 2.18, "bonded": "Ru to 3 Ru; C to 2 Ru (×2); O to 1 Ru (×2); Cl to 1 Ru (×2)"}}, "at_the_top": {"bonds_to_the_slab_Å": {"Ru1–Ru(s)": [2.73, 2.73, 2.82], "C4–Ru(s)": [2.1, 2.31], "O5–Ru(s)": [2.22], "C6–Ru(s)": [2.06, 2.35], "O7–Ru(s)": [2.22], "Cl8–Ru(s)": [2.45, 2.52], "Cl9–Ru(s)": [2.43]}, "own_bonds_Å": {"Ru1–C2": 1.9, "C2–O3": 1.16, "Ru1–C4": 1.94, "C4–O5": 1.24, "Ru1–C6": 1.97, "C6–O7": 1.24, "Ru1–Cl9": 2.45, "Cl8–Si14": 2.52, "C10–Si14": 1.86, "Si14–C15": 1.87, "Si14–C19": 1.87}, "bader_charge_e": -1.26, "bader_charges_e": {"Ru1": 0.64, "C2": 0.89, "O3": -1.11, "C4": 0.47, "O5": -1.08, "C6": 0.47, "O7": -1.1, "Cl8": -0.54, "Cl9": -0.47, "C10": -0.76, "Si14": 2.51, "C15": -0.76, "C19": -0.72}, "work_function_eV": {"clean": 5.29, "with_it": 4.82}, "d_band_centre_of_the_bonded_atoms_when_clean_eV": -1.46, "largest_move_of_a_slab_atom_Å": 0.17, "wavenumbers_cm-1": "148i 24 45 53 58 69 77 85 92 95 106 116 139 146 157 160 176 186 195 201 210 225 233 235 271 272 283 291 339 371 389 439 459 474 500 576 595 644 669 678 721 750 796 832 844 1202 1233 1241 1362 1372 1381 1385 1398 1409 1454 1467 1953 2781 2902 2905 2935 2968 3017 3019 3050 3051", "structure_Å": "Ru1 0.00 0.00 2.30; C2 0.00 0.47 4.14; O3 0.02 0.83 5.24; C4 1.71 0.72 1.72; O5 2.63 1.41 2.18; C6 -1.24 1.43 1.77; O7 -2.30 1.91 2.20; Cl8 -3.17 -1.51 2.09; Cl9 0.09 -2.45 2.45; C10 -6.34 -1.22 3.37; H11 -7.16 -0.99 2.66; H12 -6.72 -1.09 4.39; H13 -6.05 -2.27 3.24; Si14 -4.89 -0.05 3.19; C15 -5.40 1.75 3.00; H16 -6.13 1.94 2.18; H17 -5.93 2.00 3.93; H18 -4.53 2.42 2.91; C19 -3.76 -0.11 4.67; H20 -4.30 0.37 5.51; H21 -3.49 -1.13 4.96; H22 -2.84 0.47 4.49; Ru(s) -1.35 -0.50 -0.03; Ru(s) 1.42 -0.49 0.02; Ru(s) -0.01 1.85 0.17; Ru(s) 2.76 1.89 0.02; Ru(s) -2.74 1.91 0.02; Ru(s) -4.10 -0.49 0.07; Ru(s) -2.75 -2.85 0.00; Ru(s) 0.03 -2.82 0.05"}}, "notes": ["SiCl(CH3)3* is taken as it lands from the gas, with no full bond from its Si to the slab. A form with one may be much lower, and may be the one in which it lands on another face.", "Whatever has over nine atoms other than H is in a wider cell than the rest. Each energy is taken against its own cell's clean slab."], "notes_on_the_results": {"doubts": ["RuCl(CO)3* has a ligand that touches its Ru only by another atom than the usual C, which is 2.65 Å away."]}, "run_times": ["a search for a fragment's poses with the learned potential PET-MAD (109 atoms): 1,861 s on 16 vCPUs (AMD EPYC).", "a search for a step's saddles with the learned potential PET-MAD (122 atoms): 2,841 s on 16 vCPUs (AMD EPYC).", "rev-vdW-DF2 search for a saddle and its ends in our DFT code, with the learned potential PET-MAD choosing the steps, 4 runs (122 atoms): 1,380 to 2,913 s each on 16 vCPUs (AMD EPYC, Intel Xeon).", "rev-vdW-DF2 relaxation of a slab in our DFT code (100 atoms): 82 s on 16 vCPUs (AMD EPYC).", "rev-vdW-DF2 single point on a slab in our DFT code, with a search for lower electronic states, 2 runs (100 atoms): 47 to 779 s each on 16 vCPUs (AMD EPYC).", "r²SCAN+rVV10 single point on a slab in our DFT code, with a search for lower electronic states, 2 runs (100 to 122 atoms): 266 to 2,512 s each on 16 vCPUs (AMD EPYC, Intel Xeon).", "optB88-vdW single point on a slab in our DFT code, with a search for lower electronic states, 2 runs (100 to 122 atoms): 78 to 148 s each on 16 vCPUs (AMD EPYC).", "RPBE single point on a slab in our DFT code, with a search for lower electronic states, 2 runs (100 to 122 atoms): 54 to 142 s each on 16 vCPUs (AMD EPYC, Intel Xeon).", "searches for saddles and their ends with a learned potential, and not DFT (122 atoms): 29 s on one shared H100.", "a run of our DFT code that needed more memory (122 atoms): 1,099 s on 16 vCPUs (AMD EPYC).", "rev-vdW-DF2 single point on a slab in our DFT code, with a search for lower electronic states (122 atoms): 505 s on 32 vCPUs (Intel Xeon).", "rev-vdW-DF2 force constants of an adsorbate by finite differences in our DFT code, 4 runs (122 atoms): 1,307 to 1,806 s each on 16 vCPUs (AMD EPYC)."]}